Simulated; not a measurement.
{"formula": "BaIn(BF4)F2", "space_group": "P1", "property": "Seebeck coefficient against doping and temperature", "of": {"carriers": "holes"}, "method": {"name": "Boltzmann equation at a constant relaxation time, on r²SCAN's bands with spin–orbit coupling", "program": "The DFT code and BoltzTraP2 26.3.1", "known_error": "In our only tests with gaps over 1 eV in r²SCAN, on three oxides and TiCoSb, whose gaps reach 2.2 eV, it fell short of all 14 measured coefficients, typically by a third."}, "notes": ["BoltzTraP2 interpolated the bands from 262 k-points that symmetry leaves distinct, and misses further points near the edges by about 1 meV.", "Each mass is that of one parabolic band with as many holes and the same conductivity or Seebeck coefficient.", "While one sign of carrier conducts, the coefficient depends on how the relaxation time changes with energy, and not on its length. The second set of values has scattering in proportion to the density of states, which in doped crystals missed measurements by more, nearly always falling short, and sometimes had the wrong sign.", "Doping only moves the Fermi level in the static crystal's bands, which is crude at 10²¹ per cm³. Phonon drag and polarons are left out, and whether the crystal can be so doped or so heated isn't calculated.", "The remaining notes are on the crystal's structure and ground state.", "The gap of a halide in r²SCAN is typically 25 to 35% too narrow, by our tests."], "caution": "Some of these results are doubtful; see the notes after them.", "values": {"net_doping_per_cm3": [1e+18, 1e+19, 1e+20, 1e+21], "seebeck_coefficient_microvolt_per_K": {"300 K": [724, 526, 328, 137], "600 K": [789, 590, 392, 195], "900 K": [817, 618, 420, 220]}, "seebeck_coefficient_with_scattering_by_density_of_states_microvolt_per_K": {"300 K": [701, 503, 307, 121], "600 K": [779, 580, 383, 191], "900 K": [825, 626, 428, 234]}, "seebeck_coefficient_by_axis_microvolt_per_K": {"best conducting": {"300 K": [728, 530, 332, 141], "600 K": [791, 593, 394, 196], "900 K": [815, 616, 418, 217]}, "second": {"300 K": [721, 522, 324, 131], "600 K": [786, 588, 390, 194], "900 K": [820, 622, 423, 226]}, "third": {"300 K": [656, 457, 260, 77], "600 K": [731, 533, 336, 148], "900 K": [794, 596, 398, 212]}}, "conductivity_over_relaxation_time_1e18_per_ohm_m_s": {"300 K": [0.0052, 0.052, 0.52, 5.1], "600 K": [0.005, 0.05, 0.5, 4.9], "900 K": [0.0048, 0.048, 0.48, 4.7]}, "conductivity_over_relaxation_time_by_axis_1e18_per_ohm_m_s": {"best conducting": {"300 K": [0.0092, 0.092, 0.92, 9.3], "600 K": [0.0092, 0.092, 0.92, 9.2], "900 K": [0.0087, 0.087, 0.87, 8.6]}, "second": {"300 K": [0.0061, 0.061, 0.61, 5.9], "600 K": [0.0057, 0.057, 0.57, 5.5], "900 K": [0.0054, 0.054, 0.54, 5.3]}, "third": {"300 K": [0.00026, 0.0026, 0.025, 0.15], "600 K": [0.00015, 0.0015, 0.015, 0.12], "900 K": [0.00012, 0.0012, 0.011, 0.1]}}, "fermi_level_below_the_valence_band_top_eV": {"300 K": [-0.16, -0.1, -0.04, 0.04], "600 K": [-0.36, -0.24, -0.12, 0.02], "900 K": [-0.58, -0.4, -0.22, -0.03]}, "conductivity_mass_in_electron_masses": {"300 K": [5.4, 5.4, 5.4, 5.5], "600 K": [5.6, 5.6, 5.6, 5.7], "900 K": [5.9, 5.9, 5.9, 6.0]}, "seebeck_mass_in_electron_masses": {"300 K": [6.0, 6.0, 5.9, 5.4], "600 K": [4.9, 4.9, 4.9, 4.6], "900 K": [4.1, 4.1, 4.0, 3.8]}, "highest_power_factor_over_relaxation_time_1e10_W_per_m_K2_s": {"300 K": 9.8, "600 K": 19, "900 K": 23}, "doping_at_that_power_factor_per_cm3": {"300 K": 7e+20, "600 K": 1e+21, "900 K": 1e+21}, "seebeck_coefficient_at_that_power_factor_microvolt_per_K": {"300 K": 164, "600 K": 195, "900 K": 220}, "gap_of_these_bands_eV": 3.93}, "structure": {"cell": {"a": 4.511, "b": 4.8, "c": 7.401, "alpha": 70.74, "beta": 73.52, "gamma": 90.17}, "sites": [["Ba", "1a", 0, 0, 0], ["In", "1a", 0.63, 0.7345, 0.6176], ["B", "1a", 0.2752, 0.3627, 0.2911], ["F", "1a", 0.1318, 0.5813, 0.8339], ["F", "1a", 0.2669, 0.202, 0.4864], ["F", "1a", 0.3943, 0.6591, 0.2364], ["F", "1a", 0.4608, 0.2396, 0.1544], ["F", "1a", 0.589, 1.0221, 0.8134], ["F", "1a", 0.9752, 0.361, 0.2693]], "relaxed_in": "r²SCAN", "starting_structure": "a calculated one from the Alexandria database"}, "ground_state": {"method": "r²SCAN", "program": "dft", "energy_above_hull_meV_per_atom": 52, "magnetic_order": "none"}, "notes_on_the_results": {"notes": ["The holes are so heavy that they may hop rather than move in bands, which the calculation assumes.", "The bands have a gap of 3.93 eV, against a gap of 3.95 eV without spin–orbit coupling.", "Within 0.3 eV of their top, the valence bands have maxima at the zone-boundary point k = (0.5, −0.5, 0) (one valley). Here k is in the reciprocal axes of the conventional cell. Valleys with a barrier of under 15 meV between them count as one.", "The values without an axis are for grains of all orientations side by side. In so low a symmetry the axes are the conductivity's principal ones, which are found anew at each doping and temperature. It can conduct under 5% as well along the third as it does at best, so the coefficient there is of little use.", "The highest power factor is sought among the dopings of 10¹⁷ to 10²¹ per cm³ that give the coefficient the carriers' own sign, and leave the Fermi level within 0.5 eV of the gap. At 600 and 900 K it is still rising at one of those limits.", "The remaining notes are on the crystal's structure and ground state.", "The crystal's relaxation moved far from the starting structure."]}, "run_times": {"this_property": ["r²SCAN+SOC single point with band energies, 2 runs (9 atoms, 72 k-points): 19 s (bands at 141 k-points) and 32 s (bands at 161 k-points) on 16 vCPUs (AMD EPYC).", "BoltzTraP2, band interpolation and Boltzmann transport (9 atoms, 6 bands, 262 irreducible k-points): 7 s on 4 vCPUs (AMD EPYC).", "BoltzTraP2, band interpolation and search for valleys (9 atoms, 6 bands, 262 irreducible k-points): 3 s on 4 vCPUs (AMD EPYC).", "Together these used 14 vCPU-minutes."]}}